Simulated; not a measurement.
{"formula": "NiIrO4", "space_group": "Cmmm", "property": "magnetocrystalline anisotropy and orbital moments", "method": {"name": "r²SCAN with spin–orbit coupling, by second variation with a local stand-in for r²SCAN's exchange–correlation kernel in the spins' response", "program": "dft", "known_error": "On 20 ferromagnetic metals in our tests, given their measured structures and orders, it had the measured easy direction for 15 and the anisotropy constant within a factor of two for 10, but another order can reverse its sign."}, "notes": ["The finest k-mesh has 2,592 points, with 78 empty bands and a smearing of 0.1 eV.", "An element's sites are numbered as they come in the structure.", "The remaining notes are on the crystal's structure and ground state.", "r²SCAN+U can choose the wrong magnetic order, or give one to a crystal that really has none."], "caution": "The crystal's structure or ground state is in some doubt; see the notes after the results.", "values": {"anisotropy_constant_MJ_per_m3": null}, "structure": {"cell": {"a": 6.235, "b": 6.466, "c": 3.083}, "sites": [["Ni", "2a", 0, 0, 0], ["Ir", "2c", 0.5, 0, 0.5], ["O", "4h", 0.2052, 0, 0.5], ["O", "4i", 0, 0.3093, 0]], "relaxed_in": "r²SCAN+U (U = 2.4 eV on Ni)", "starting_structure": "a calculated one, made by putting other elements into a structure from the Materials Project or the Crystallography Open Database and relaxing it with the learned potential PET-OMat"}, "ground_state": {"method": "r²SCAN+U", "program": "dft", "energy_above_hull_meV_per_atom": 0, "magnetic_order": "antiferromagnetic"}, "notes_on_the_results": {"notes": ["None of the figures below is given as a value, since it is an oxide or a halide that comes out as a metal, which is often false and then spoils the anisotropy.", "Spin–orbit coupling is added to the collinear state by second variation. In r²SCAN the spin moments within atomic spheres are Ni ±1.51, Ir ±0.26, O1 ±0.05, O2 ±0.10 μB. This calculation leaves out the U, so its moments and gap differ from the ground state's.", "The easiest direction comes out as b. Spins along c cost 1.31 meV per magnetic atom more, and along a, the hardest, 14.77. The barrier between the first two is K = 3.37 MJ/m³, to within about 0.53 from the k-points and their smearing.", "Orbital moments within atomic spheres, in second variation, with the spins along b and then along c, and positive where parallel to the atom's spin: Ni 0.080 and 0.102; Ir −0.022 and 0.003; O1 −0.014 and 0.004; O2 0.011 and 0.001 μB.", "In the calculated order, spins are parallel out to 3.08 Å, and opposed in all of the Ni–Ni pairs at 4.49 Å and in all at 5.45 Å. The real crystal's pattern can be another.", "The remaining notes are on the crystal's structure and ground state.", "The crystal comes out as a metal with its U, which suits insulators: a U favours moments, and an order of charges or orbitals that would open a gap can be missed.", "Spin–orbit coupling takes the ground state's density of states at the Fermi level from 0.25 to 0.13 per eV per atom."]}, "run_times": {"this_property": ["r²SCAN single point with force-theorem magnetic anisotropy, 2 runs (12 atoms, 324 k-points, spin-polarised): 42 s and 1.7 min (2,592-point k-mesh for the non-self-consistent bands) on 16 vCPUs (AMD EPYC).", "pymatgen, Ewald sums of magnetic dipoles: 1 s on 4 vCPUs (AMD EPYC).", "Together these used 39 vCPU-minutes."]}}